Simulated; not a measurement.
{"formula": "Cs3KOs2O8", "space_group": "P-3m1", "property": "refractive index and optical absorption", "method": {"name": "r²SCAN by independent particles, moved to HSE06's gap, without excitons, local fields, phonons or spin–orbit coupling", "program": "dft", "known_error": "We have no test on magnets, and in our tests on 54 other crystals with direct gaps over 1.2 eV, it missed the refractive index measured below the gap by 3% on average."}, "notes": ["In a magnet one shift for all transitions is crude, and those within an ion's own shell, which colour many such crystals, are missing. If p, d or f levels of Os form a band edge, spin–orbit coupling mixes them, which can brighten a weak or forbidden transition, though not one that parity forbids.", "Spin–orbit coupling, which is left out, may change the gap and this spectrum.", "The onsets share the error of HSE06's gap. In our one test on a magnet of a 4d or 5d metal HSE06's gap was about 2 eV wider than the measured one, and in 44 magnetic insulators of 3d metals it missed by 0.7 eV on average.", "The remaining notes are on the crystal's structure and ground state.", "With spin–orbit coupling a gap in r²SCAN is usually too narrow, so it needn't be nearer the real one than the gap without.", "The magnetic orders were compared without spin–orbit coupling, which is strong on Os, and can change which is lowest.", "r²SCAN can choose the wrong magnetic order, or give one to a crystal that really has none."], "caution": "Some of these results are doubtful; see the notes after them.", "values": {"refractive_index_at_long_wavelengths": 1.82, "electronic_permittivity": 3.31, "refractive_index_at_589_nm": 1.89, "refractive_index_at_589_nm_by_polarisation": {"across c": 1.87, "along c": 1.92}, "birefringence_at_long_wavelengths": 0.056, "birefringence_at_589_nm": 0.057, "abbe_number": null, "onset_of_direct_absorption_at_1_per_μm_eV": 2.55, "onset_above_band_gap_eV": 0.06, "onset_of_direct_absorption_at_10_per_μm_eV": 3.38, "direct_absorption_at_589_nm_per_μm": 0, "efficiency_of_an_ideal_solar_cell_0.5_μm_thick_by_direct_absorption_percent": 8.2}, "structure": {"cell": {"a": 6.438, "c": 8.422}, "sites": [["Cs", "1a", 0, 0, 0], ["Cs", "2d", "1/3", "2/3", 0.3438], ["K", "1b", 0, 0, 0.5], ["Os", "2d", "1/3", "2/3", 0.7897], ["O", "2d", "1/3", "2/3", 0.9994], ["O", "6i", 0.185, 0.815, 0.7044]], "relaxed_in": "r²SCAN", "starting_structure": "a calculated one from the Alexandria database"}, "ground_state": {"method": "r²SCAN", "program": "dft", "energy_above_hull_meV_per_atom": 20, "magnetic_order": "antiferromagnetic"}, "notes_on_the_results": {"notes": ["Every transition is moved up by 1.19 eV, which makes the least direct gap 2.53 eV, as in HSE06. The band gap in HSE06 is 2.48 eV, and without phonons nothing is absorbed between the two.", "The transition across r²SCAN's least direct gap is forbidden or nearly so: its Kane energy 2|p|²/m is under 0.01 eV. The first transition at that point whose mean Kane energy is 1 eV or more lies 2.96 eV higher.", "The polarisations' onsets lie close together: their spread, from where one reaches 1 per μm to where all do, is 0.07 eV.", "Up to 10 eV, the mean ε₂, smoothed by 0.1 eV, has 6 peaks, of which the lowest in energy and the most prominent are 0.57 at 2.7 eV, 4.1 at 5.6 eV, 4.7 at 7.0 eV and 5.8 at 9.3 eV.", "The mean index rises by 0.1509 from 656 to 486 nm, for an Abbe number of 5.9, which doesn't count, since the crystal absorbs at or near those wavelengths.", "Sunlight (AM1.5G) offers 6.4 mA/cm² above the band gap of 2.48 eV, of which a film 500 nm thick on a mirror, with no reflection at its front, absorbs 4.1. With only the radiative loss of a perfect absorber with that gap, a film's efficiency would be 8.2%.", "The order of its spins splits polarisations that the given structure makes alike, so the spread of the onsets is unsure, and the birefringence may owe something to that order.", "The remaining notes are on the crystal's structure and ground state.", "Without a U, the gap in r²SCAN of a compound with moments on an open d shell can be several times too narrow."]}, "run_times": {"this_property": ["HSE06 single point with band energies (28 atoms, 18 k-points, bands at 8 k-points, spin-polarised): 91 s on 32 vCPUs (Intel Xeon).", "r²SCAN single point with independent-particle optics (28 atoms, 72 k-points, 250 bands, k·p interpolation between the k-points, spin-polarised): 2.7 min on 16 vCPUs (Intel Xeon).", "r²SCAN single point with independent-particle optics (28 atoms, 72 k-points, 1 k-point for the optics, 60 empty bands, spin-polarised): 36 s on 16 vCPUs (AMD EPYC).", "Together these used 1.7 vCPU-hours."]}}